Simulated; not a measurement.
{"formula": "Cs2PtC2", "space_group": "P-3m1", "property": "self-trapping of a carrier as a small polaron", "of": {"carrier": "hole"}, "method": {"name": "r²SCAN supercell at one k-point, searched from several distortions in PBEsol, with the carrier's self-interaction avoided by taking its energy from an orbital of the distorted, neutral cell and its forces from a run with a twentieth of it", "program": "VASP 6.6.1, with our DFT code for the permittivities", "known_error": "In 34 cases in oxides and halides, of which only three were free holes, it agreed with measurement on whether a carrier traps itself."}, "notes": ["A starting distortion around a single atom was calculated for Pt and C, and for no other element. Much of the valence-band top lies on Pt.", "The values leave out spin–orbit coupling.", "The remaining notes are on the crystal's structure and ground state.", "In an intermetallic compound, boride, carbide or silicide of a transition metal, the gap in r²SCAN can be too wide as well as too narrow.", "With spin–orbit coupling a gap in r²SCAN is usually too narrow, so it needn't be nearer the real one than the gap without."], "structure": {"cell": {"a": 5.69, "c": 5.216}, "sites": [["Cs", "2d", "1/3", "2/3", 0.2757], ["Pt", "1a", 0, 0, 0], ["C", "2c", 0, 0, 0.3786]], "relaxed_in": "r²SCAN", "starting_structure": "a measured one from the Crystallography Open Database"}, "values": {"trapping_energy_eV": 0.0}, "ground_state": {"method": "r²SCAN", "program": "our DFT code", "energy_above_hull_meV_per_atom": 0, "magnetic_order": "none"}, "notes_on_the_results": {"notes": ["The supercell has 50 atoms, and its images lie 11.4 Å apart. In that cell, at one mean-value k-point, away from Γ, VASP relaxed four starting distortions with PBEsol, in which none bound the hole, and then the likeliest of them with r²SCAN. In r²SCAN, at that k-point, the undistorted cell's highest filled orbital is 74% on Pt and 24% on C, counting only what lies within spheres about the atoms.", "No self-trapped hole was found. From the likeliest starting structure it spread too far to count as localised in both functionals, even when the forces that it exerts on the atoms were artificially increased. So the trapping energy is given as 0. A large polaron, wider than the cell, isn't ruled out."]}, "run_times": {"this_property": ["Our DFT code, r²SCAN single point, 2 runs (5 atoms): 7 s (80 k-points) and 7 s (336 k-points) on 4 vCPUs (AMD EPYC).", "Our DFT code, r²SCAN DFPT Γ-point phonons, permittivity and Born charges with their ground state (5 atoms, 180 k-points, 9×9×9 k-mesh for the density and further k-points of its own for the field's response): 30 s on 16 vCPUs (AMD EPYC).", "Our DFT code, r²SCAN DFPT Γ-point phonons with their ground state (5 atoms, 750 k-points): 24 s on 16 vCPUs (AMD EPYC).", "pydefect, finite-size charge corrections: 2 s on 4 vCPUs (AMD EPYC)."]}}